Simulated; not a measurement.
{"formula": "RhPb", "space_group": "P6/mmm", "property": "relaxed structure and ground state", "method": {"name": "revPBE+D3", "program": "dft", "in_general": "The crystal is relaxed with density functional theory in a plane-wave PAW code, using revPBE+D3, with spin. That is revPBE, a GGA functional, with the D3(BJ) correction for dispersion forces. DFT starts from a learned potential's guess (PET-MAD or PET-OMat) where that lies near the starting structure, and from the starting structure too where the guess goes far. A few collinear magnetic orders are tried wherever a moment survives, and the relaxation keeps the starting symmetry unless such an order lowers it. All this is at 0 K, for perfectly ordered crystals, without zero-point energy, spin–orbit coupling or a Hubbard U."}, "values": {"volume_Å3_per_atom": 20.59, "density_g_per_cm3": 12.5, "formation_energy_eV_per_atom": -0.01, "band_gap_eV": 0.0, "magnetic_order": "none"}, "structure": {"cell": {"a": 5.668, "c": 4.442}, "sites": [["Rh", "3f", 0.5, 0, 0], ["Pb", "1a", 0, 0, 0], ["Pb", "2d", "1/3", "2/3", 0.5]], "relaxed_in": "revPBE+D3", "starting_structure": "a measured one from the Crystallography Open Database", "before_relaxation": {"space_group": "P6/mmm", "cell": {"a": 5.678, "c": 4.428}, "sites": [["Rh", "3f", 0.5, 0, 0], ["Pb", "1a", 0, 0, 0], ["Pb", "2d", "1/3", "2/3", 0.5]]}}, "measured": ["Measured at an unlisted temperature: a = 5.678 Å and c = 4.428 Å (Zeitschrift für Metallkunde 63, 751, 1972; COD 1537877). The relaxed volume is the same."], "notes_on_the_results": {"notes": ["Relaxed RhPb: space group P6/mmm, 6 atoms in the primitive cell, 20.59 Å³ per atom, 12.50 g/cm³", "Neighbours: Rh has 6 Pb (4 at 2.76 and 2 at 2.83 Å) and 4 Rh at 2.83 Å. Pb1 has 6 Rh at 2.83 Å. Pb2 has 6 Rh at 2.76 Å and 3 Pb at 3.27 Å.", "Formation energy: −0.010 eV per atom, from fcc Rh (space group Fm-3m) and fcc Pb (space group Fm-3m).", "Magnetism: no moments. No lower state came from starting with parallel spins.", "Band gap (revPBE+D3): none, so it is a metal. The density of states at the Fermi level, averaged over about 0.1 eV, is 0.33 per eV per atom."]}, "run_times": {"this_calculation": ["revPBE+D3 single point, 5 runs (6 atoms): from 5 s (80 k-points, spin-polarised) to 9 s (392 k-points, spin-polarised, light settings) on 4 vCPUs (AMD EPYC), summing to 34 s.", "revPBE+D3 relaxation, 2 runs (6 atoms): 8 s (441 k-points, 5 steps) and 10 s (891 k-points, 4 steps) on 4 vCPUs (AMD EPYC).", "revPBE+D3 single point with band energies (6 atoms, 441 k-points, bands at 166 k-points): 11 s on 4 vCPUs (AMD EPYC).", "s-dftd3, D3 dispersion energies at several volumes (6 atoms): 1 s on 4 vCPUs (AMD EPYC).", "Together these used 4.3 vCPU-minutes."]}}